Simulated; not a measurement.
{"formula": "Sc2Se2S", "space_group": "C2/m", "property": "doping limits", "method": {"name": "r²SCAN supercells of the charged native defects, at one k-point, corrected for their size, and set against HSE06's band edges", "program": "VASP 6.6.1, with our DFT code for the band edges and the permittivity, and pydefect 0.10.1 for the correction", "known_error": "Where two crystals' limits differed by 0.75 eV or more, the one with the lower value had reached the higher measured carrier density in 26 of 26 p-type pairs, mostly against three oxides, and 36 of 47 n-type ones, and in wide gaps the limits can be too hopeful by 0.7 eV or more."}, "notes": ["The limits are from vacancies of Sc, Se and S; interstitial Sc, Se and S; the antisites S on Sc, Se on Sc, Sc on S and Sc on Se. Net charges are in brackets, with any spin. With its electrons paired, each is taken at its usual charges, or, if it has none, at growing charges of both signs, up to one that is too great for it, and beyond 4 only as far as its ions' full charges lead. Unpaired electrons are tried where one of those states has a level for them. A listed state needn't be the defect's stable one anywhere in the gap, and at a high charge may include carriers that the host traps beside it. The supercell has 50 atoms, and its images lie 10.5 Å apart. There, at one mean-value k-point, away from Γ, VASP relaxed 105 defect structures with PBEsol, and then, with r²SCAN, each defect's best at each charge that it held. A relaxation stops, often at its first step in the second functional, once it is predicted to gain under 4 meV more in the first or 8 meV in the second, and that gain is counted. One that runs out of steps may have up to 50 meV left. The size correction (after Kumagai and Oba) uses a static permittivity of 21 to 25 by axis.", "A limit is the Fermi level at which the first of these native defects costs nothing, and says nothing of whether a dopant dissolves or is shallow."], "values": {"host_band_gap_eV": 1.53, "p_type_limit_above_valence_band_eV": 0.31, "n_type_limit_below_conduction_band_eV": -0.42, "growth_for_these_limits": "the best for each doping"}, "structure": {"cell": {"a": 6.524, "b": 11.458, "c": 6.487, "beta": 107.19}, "sites": [["Sc", "2a", 0, 0, 0], ["Sc", "2d", 0, 0.5, 0.5], ["Sc", "4g", 0, 0.3376, 0], ["Se", "8j", 0.2422, 0.164, 0.252], ["S", "4i", 0.2746, 0, 0.7685]], "relaxed_in": "r²SCAN", "starting_structure": "a calculated one, made by putting other elements into a structure from the Materials Project or the Crystallography Open Database and relaxing it with the learned potential PET-OMat"}, "ground_state": {"method": "r²SCAN", "program": "our DFT code", "energy_above_hull_meV_per_atom": 8, "magnetic_order": "none"}, "notes_on_the_results": {"notes": ["Aligned by the mean electrostatic potential, HSE06's valence-band top lies 0.23 eV below r²SCAN's, and its conduction-band bottom 0.28 eV above r²SCAN's, whose gap is 1.02 eV with the supercell's settings. The chemical potentials are bounded by the crystal's competing phases, calculated in our DFT code with r²SCAN at 0 K. Any lower form of its own formula is ignored. These energies put the crystal 8 meV per atom above its competing phases of other formulas, which is within the functional's error, so it is taken as level with them, which narrows the chemical potentials' range or fixes them.", "p-type limit: 0.31 eV, counted from the valence-band top into the gap. With the Fermi level there, interstitial Sc (3+) costs nothing. This is with chemical potentials, counted from the elements at 0 K, of −4.92 eV for Sc, 0.00 eV for Se and −0.38 eV for S, in equilibrium with elemental Se, solid Sc₂S₃ from the Materials Project and solid Sc₂Se₃ from the Materials Project.", "In that growth, with the Fermi level at the valence-band top, the formation energies, in the order in which the donors would pin it, are −0.94 eV for interstitial Sc (3+), 0.46 eV for interstitial Sc (2+, spin 1/2), 1.62 eV for Sc on Se (5+), 1.82 eV for Sc on S (5+), 2.17 eV for Sc on S (4+, spin 1/2), 1.12 eV for the S vacancy (2+), 2.43 eV for Sc on Se (4+, spin 1/2), 1.28 eV for the Se vacancy (2+), 0.76 eV for Se on Sc (+), 3.11 eV for Sc on S (3+), 3.20 eV for Sc on Se (3+) and 1.71 eV for S on Sc (+). Interstitial Sc (3+) has 4 Se at 2.60 to 2.77 Å and 2 S at 2.60 Å.", "n-type limit: −0.42 eV, counted from the conduction-band bottom into the gap, and so inside the band. Only with the Fermi level there would the Sc vacancy (3−) cost nothing. This is with chemical potentials, counted from the elements at 0 K, of −2.62 eV for Sc, −1.54 eV for Se and −1.92 eV for S, in equilibrium with solid Sc₂S₃ from the Materials Project, solid Sc₂Se₃ from the Materials Project and solid Sc₃S₄ (structure by analogy). The limit depends on how stable solid Sc₃S₄ really is, for which only a predicted structure was used.", "In that growth, with the Fermi level at the conduction-band bottom, the formation energies, in the order in which the acceptors would pin it, are 1.27 eV for the Sc vacancy (3−), 4.04 eV for Se on Sc (3−), 4.10 eV for S on Sc (3−), 4.76 eV for Se on Sc (2−, spin 1/2), 5.04 eV for S on Sc (2−, spin 1/2), 5.30 eV for interstitial S (2−), 5.16 eV for Se on Sc (−) and 5.67 eV for S on Sc (−). Around the Sc vacancy (3−), its 2 nearest S (at first 2.59 Å away) move about 0.1 Å outwards, and its 4 nearest Se (at first 2.71 Å away) move about 0.1 Å outwards.", "S on Sc (3+), S on Sc (2+), Se on Sc (3+) and Se on Sc (2+) are left out, since each doesn't hold that charge here, and takes electrons from the valence band or from distant atoms. Sc on S (+), Sc on Se (+), the S vacancy (2−), the S vacancy (−), the Se vacancy (2−), the Se vacancy (−), interstitial S (−), interstitial Se (2−), interstitial Se (−), S on Sc (5−), S on Sc (4−), Se on Sc (5−), Se on Sc (4−), Sc on S (−) and Sc on Se (−) are left out, since each doesn't hold that charge here, and gives electrons to the conduction band or to distant atoms. Whether a defect holds a charge was tested only in PBEsol or r²SCAN, so a state that is left out might be held with the Fermi level between r²SCAN's band edge and HSE06's. The n-type limit lies beyond r²SCAN's own band edge, so such a state could pin the Fermi level sooner. A hole or an electron in a wide orbital that is made of a band's own states is taken to move with that band's edge from r²SCAN to HSE06. The formation energies above include that change, which is 0.28 eV for interstitial Sc (2+, spin 1/2).", "The remaining notes are on the crystal's structure and ground state.", "At its size, the gap in r²SCAN is typically 20 to 40% too narrow, by our tests, and can be under half the real one."]}, "run_times": {"this_property": ["Our DFT code, r²SCAN single point (10 atoms, 36 k-points): 5 s on 4 vCPUs (AMD EPYC 9R45).", "Our DFT code, HSE06 single point with band energies (10 atoms, 80 k-points, bands at 2 k-points): 2.6 min on 16 vCPUs (Intel Xeon).", "Our DFT code, r²SCAN single point with band energies (10 atoms, 100 k-points, bands at 4 k-points): 13 s on 4 vCPUs (Intel Xeon 6975P-C).", "Our DFT code, r²SCAN DFPT Γ-point phonons, permittivity and Born charges with their ground state (10 atoms, 80 k-points, further k-points of its own for the field's response): 3.5 min on 4 vCPUs (Intel Xeon Gold 6455B).", "pydefect, finite-size charge corrections, 125 runs: 2 to 4 s each on 4 vCPUs (AMD EPYC), summing to 5.4 min.", "Its runs, timed or not, include those on the perfect crystal, and any on an element, but not those behind its hull of competing phases."]}}